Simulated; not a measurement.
{"material": "amorphous Hf₃₇Zr₃₃Sr₃₀ oxynitride with 41% N", "family": "amorphous high-κ oxides", "design": {"base": "Hf", "second": "Sr", "second_percent": 30, "third": "Zr", "third_percent": 33, "fourth": null, "fourth_percent": 0, "nitrogen": 41}, "nominal_atomic_percent": {"Hf": 15.35, "N": 23.99, "O": 34.53, "Sr": 12.44, "Zr": 13.69}, "method": "One cell of this glass, which learned potentials quenched from the melt and DFT then relaxed. One cell's values scatter about the glass's. Springs kept the hot anions from pairing. So fast a quench leaves more disorder than a real glass has, and the composition may really crystallise or unmix. VASP then calculated the cells in r²SCAN+rVV10 at one k-point, without spin. A cell counts as relaxed if no force is over 0.15 eV/Å. A learned potential proposes how the ions follow a strain or a field, and directions in which it slides are pinned. That can leave one cell's modulus a fifth too high. The moduli are Voigt's averages, an upper bound. Neighbours are counted within 1.32 times the cation's usual distance to its three nearest anions, and their means are over the cations. The mean bond length averages each kind of bond's median. The formation energy is from the elements' crystals and molecules, whose runs had their own cutoff and k-meshes, with no correction. The electrons' responses are plain r²SCAN's. The spectrum is of independent electrons on a finer mesh, with the empty bands raised by HSE06's shift. Tauc's line is fitted where α is 30,000 to 200,000 per cm, and no gap is given where it ends well below the cells' lowest transitions. The index is at 633 nm, from ε∞ in a finite field, with that spectrum's dispersion.", "check_against_measurements": {"summary": "Against measurements on dense films and bulk glasses of oxides and oxynitrides, this method's mean error, and its root-mean-square error in a change, were: density 1% low and 5% (45 cases); Young's modulus 18% low and 21% (29 cases); index 1% high and 3% (34 cases); dielectric constant κ 3% low and 37% (76 cases); Tauc gap 13% low and 23% (31 cases, and 1 with no value). Over amorphous materials of all sorts, they were 1% high and 2% for 50 bond lengths, and 1% high and 13% for 53 coordination numbers. No formation energy or thermal conductivity was compared.", "properties": {"density": {"bar": "met", "least_change_taken_as_resolved": "12%"}, "Young's modulus": {"bar": "missed, with an error in a change of 21% (23% among films), against a bar of 11% and 64% for predicting no change", "least_change_taken_as_resolved": "26%"}, "refractive index": {"bar": "missed, with an error in a change of 4.1% among films, against a bar of 3.5% and 19% for predicting no change", "least_change_taken_as_resolved": "7%"}, "dielectric constant κ": {"bar": "missed, with an error in a change of 37% (45% among films), against a bar of 15% and 90% for predicting no change", "least_change_taken_as_resolved": "57%"}, "Tauc gap": {"bar": "missed, with an error in a change of 23%, against a bar of 9% and 39% for predicting no change", "least_change_taken_as_resolved": "26%"}, "mean bond length": {"bar": "missed, with an error in a change of 2.7% among films, against a bar of 2% and 22% for predicting no change", "least_change_taken_as_resolved": "4%"}, "mean coordination number": {"bar": "missed, with an error in a change of 13% (15% among films), against a bar of 10% and 69% for predicting no change", "least_change_taken_as_resolved": "17%"}}}, "known_limit": "In the comparison with measurements, five of nine films with much La or Zr had a calculated κ of 1.6 to 1.8 times the measured one, though two of LaLuO₃ had a third too little. So a rise in κ that comes from adding either may not be real.", "atoms_in_the_cell": {"Hf": 16, "N": 24, "O": 35, "Sr": 13, "Zr": 13}, "density_g_per_cm3": 6.519, "youngs_modulus_gpa": 107.695, "mean_coordination": 5.81, "mean_bond_length_angstrom": 2.301, "formation_energy_ev_per_atom": -2.707, "static_dielectric_constant": 17.686, "refractive_index": 2.252, "tauc_gap_ev": 3.26, "bulk_modulus_gpa": 96.097, "shear_modulus_gpa": 41.004, "electronic_dielectric_constant": 4.768, "hse06_gap_between_levels_at_gamma_ev": 3.08, "failures": [], "structure_from_the_learned_potential": {"cubic_cell_side_angstrom": 11.578, "positions_angstrom": {"Hf": [[6.417, 9.711, 9.556], [7.702, 10.913, 0.698], [10.523, 11.549, 2.035], [2.74, 4.336, 2.49], [3.769, 6.919, 6.464], [3.814, 3.53, 10.861], [7.906, 2.122, 2.043], [2.658, 1.303, 5.309], [8.41, 3.219, 4.924], [4.819, 7.67, 3.607], [6.683, 7.985, 0.436], [8.063, 0.549, 7.717], [10.292, 0.342, 5.205], [4.759, 1.803, 2.701], [5.076, 0.269, 11.061], [0.461, 5.163, 5.365]], "N": [[11.096, 4.298, 1.297], [6.464, 2.736, 3.637], [9.694, 4.355, 10.425], [4.634, 10.72, 9.375], [5.259, 4.931, 10.609], [0.056, 6.538, 10.305], [5.408, 6.53, 5.261], [1.999, 3.846, 9.884], [8.703, 1.594, 6.077], [2.888, 6.717, 8.527], [4.122, 0.288, 3.943], [3.019, 2.53, 7.012], [4.484, 1.894, 9.918], [8.59, 7.409, 6.232], [3.539, 8.776, 2.462], [7.84, 6.272, 0.073], [7.648, 9.986, 7.958], [7.705, 3.432, 0.465], [3.897, 3.164, 1.273], [9.451, 1.443, 3.525], [0.958, 4.392, 3.581], [6.399, 0.652, 1.781], [9.064, 0.931, 0.729], [5.807, 9.888, 0.588]], "O": [[8.991, 9.974, 1.959], [10.163, 11.345, 7.374], [5.907, 9.452, 3.923], [6.217, 0.727, 6.981], [8.073, 9.116, 11.019], [11.224, 10.754, 3.776], [3.366, 8.408, 5.298], [0.43, 4.674, 7.427], [7.177, 5.78, 8.615], [5.54, 7.886, 10.38], [1.651, 0.526, 9.145], [10.884, 8.406, 8.053], [10.334, 4.005, 5.108], [2.474, 5.438, 5.908], [4.022, 5.691, 3.034], [5.424, 7.736, 7.619], [1.829, 5.5, 1.037], [1.399, 9.09, 10.166], [11.461, 10.762, 0.489], [0.733, 7.981, 1.82], [9.824, 6.719, 2.126], [10.985, 1.648, 10.112], [7.066, 11.531, 10.365], [3.726, 0.248, 1.018], [6.371, 7.258, 2.305], [0.317, 1.561, 2.098], [8.081, 2.139, 8.998], [4.612, 4.968, 7.577], [3.287, 2.848, 3.926], [3.058, 11.383, 6.588], [8.986, 10.245, 5.222], [8.883, 3.963, 2.893], [7.281, 4.383, 6.121], [0.6, 1.265, 5.443], [0.171, 6.879, 4.453]], "Sr": [[5.02, 10.059, 6.324], [5.96, 2.965, 8.022], [0.117, 2.089, 7.829], [1.445, 9.111, 3.894], [4.863, 4.126, 5.177], [10.418, 8.471, 0.341], [8.468, 8.266, 3.711], [11.306, 10.765, 9.551], [5.959, 4.877, 1.775], [1.533, 0.998, 0.078], [7.005, 0.158, 4.51], [2.622, 7.884, 0.384], [9.873, 5.924, 8.321]], "Zr": [[3.401, 0.678, 8.415], [1.025, 7.672, 8.985], [2.49, 4.392, 7.887], [9.232, 9.207, 6.97], [0.324, 4.679, 10.938], [6.928, 6.397, 6.628], [7.425, 4.827, 10.417], [10.982, 3.074, 3.013], [9.197, 4.989, 1.118], [9.23, 2.274, 10.671], [4.661, 10.422, 2.353], [0.208, 6.207, 2.422], [4.861, 6.391, 9.166]]}}, "structure_relaxed_by_dft": {"cubic_cell_side_angstrom": 11.568, "positions_angstrom": {"Hf": [[6.407, 9.691, 9.543], [7.725, 10.896, 0.673], [10.514, 11.553, 2.046], [2.741, 4.326, 2.489], [3.75, 6.908, 6.459], [3.811, 3.543, 10.869], [7.904, 2.1, 2.038], [2.649, 1.296, 5.29], [8.392, 3.21, 4.895], [4.825, 7.642, 3.609], [6.676, 7.964, 0.435], [8.042, 0.529, 7.696], [10.284, 0.339, 5.21], [4.736, 1.76, 2.688], [5.099, 0.299, 11.041], [0.435, 5.184, 5.368]], "N": [[11.105, 4.285, 1.316], [6.449, 2.725, 3.622], [9.692, 4.366, 10.422], [4.637, 10.731, 9.369], [5.214, 4.992, 10.659], [0.045, 6.52, 10.311], [5.391, 6.491, 5.261], [1.998, 3.831, 9.881], [8.662, 1.562, 6.038], [2.858, 6.711, 8.504], [4.105, 0.253, 3.949], [3.032, 2.531, 6.985], [4.516, 1.928, 9.905], [8.596, 7.377, 6.227], [3.555, 8.746, 2.447], [7.837, 6.273, 0.074], [7.627, 9.96, 7.93], [7.71, 3.424, 0.456], [3.904, 3.149, 1.276], [9.45, 1.446, 3.515], [0.963, 4.415, 3.598], [6.403, 0.63, 1.773], [9.065, 0.923, 0.711], [5.807, 9.872, 0.564]], "O": [[9.004, 9.973, 1.965], [10.146, 11.361, 7.363], [5.913, 9.423, 3.907], [6.182, 0.723, 6.981], [8.071, 9.108, 11.012], [11.215, 10.745, 3.784], [3.364, 8.394, 5.286], [0.403, 4.672, 7.432], [7.145, 5.707, 8.595], [5.533, 7.889, 10.363], [1.66, 0.549, 9.131], [10.875, 8.408, 8.039], [10.324, 3.982, 5.103], [2.447, 5.439, 5.911], [4.037, 5.671, 3.04], [5.415, 7.718, 7.615], [1.839, 5.497, 1.052], [1.351, 9.084, 10.192], [11.464, 10.78, 0.487], [0.758, 8.002, 1.818], [9.839, 6.726, 2.081], [11.009, 1.71, 10.139], [7.079, 11.519, 10.328], [3.747, 0.26, 1.025], [6.382, 7.237, 2.317], [0.339, 1.562, 2.114], [8.11, 2.125, 8.95], [4.577, 4.958, 7.594], [3.264, 2.82, 3.908], [3.035, 11.369, 6.593], [8.974, 10.225, 5.206], [8.853, 3.969, 2.881], [7.258, 4.354, 6.106], [0.59, 1.286, 5.437], [0.144, 6.904, 4.442]], "Sr": [[4.994, 10.056, 6.311], [5.997, 2.98, 7.984], [0.102, 2.114, 7.826], [1.477, 9.145, 3.873], [4.816, 4.09, 5.193], [10.459, 8.486, 0.325], [8.504, 8.25, 3.693], [11.306, 10.791, 9.538], [6.007, 4.855, 1.86], [1.538, 1.003, 0.09], [6.996, 0.144, 4.504], [2.63, 7.864, 0.375], [9.843, 5.914, 8.364]], "Zr": [[3.412, 0.714, 8.386], [1.003, 7.667, 8.989], [2.464, 4.398, 7.896], [9.227, 9.188, 6.945], [0.299, 4.641, 10.921], [6.918, 6.373, 6.621], [7.345, 4.832, 10.442], [10.996, 3.075, 3.036], [9.199, 4.985, 1.102], [9.211, 2.288, 10.648], [4.674, 10.38, 2.338], [0.217, 6.232, 2.431], [4.834, 6.405, 9.157]]}}, "run_times": ["melt and quench on the learned potential PET-MAD-S 1.6 (with VASP's single points, to correct its pressure), 6 runs (99 to 101 atoms): 7,509 to 7,868 s each on 4 vCPUs (AMD EPYC).", "r²SCAN+rVV10 relaxation in VASP, 6 runs (99 to 101 atoms): 361 to 1,408 s each on 16 vCPUs (AMD EPYC, Intel Xeon).", "r²SCAN response to a field in VASP, 4 runs (99 to 101 atoms): 1,350 to 3,814 s each on 16 vCPUs (AMD EPYC, Intel Xeon).", "r²SCAN+rVV10 force constants in VASP, 4 runs (99 to 101 atoms): 621 to 1,172 s each on 16 vCPUs (AMD EPYC).", "r²SCAN+rVV10 elastic constants in VASP, 6 runs (99 to 101 atoms): 990 to 2,969 s each on 16 vCPUs (AMD EPYC).", "HSE06 levels in VASP, 4 runs (99 to 101 atoms): 316 to 431 s each on 16 vCPUs (AMD EPYC).", "r²SCAN optical spectrum in VASP, 4 runs (99 to 101 atoms): 669 to 1,038 s each on 16 vCPUs (AMD EPYC, Intel Xeon)."]}